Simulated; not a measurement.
{"formula": "Sm2Sn2O7", "space_group": "Fd-3m", "property": "electric field gradients and quadrupole couplings", "method": {"name": "r²SCAN", "program": "our DFT code", "known_error": "In our tests on 74 crystals, 83 quadrupole couplings of various elements lay typically 10% from the measured ones, and within 25% four times in five, though small ones can be far off."}, "notes": ["The gradients are for atoms at rest. Vzz is the tensor's principal value of largest size. A coupling is the size of eQVzz/h, for the isotope's tabulated quadrupole moment Q (Stone, IAEA, INDC(NDS)-0833, 2021). A site's number counts its element's sites in the structure's order.", "Spin–orbit coupling is left out, which can move the gradients at and beside Sn. In our tests it moved some heavy elements' by next to nothing, and Bi's in Bi₂Se₃ by over half.", "Any hyperfine field from the 4f moments of Sm is left out.", "The remaining notes are on the crystal's structure and ground state.", "Sm is calculated as trivalent, with its 4f electrons held in the core, so their moment and levels are left out. Its PAW file is pslibrary's, regenerated with an added f projector that was set by agreement with VASP.", "Sm's empty 4f level may really lie below the conduction band, and narrow the gap.", "The gap in r²SCAN is usually too narrow, unless a real 4f level lies inside it.", "The ground state's values with spin–orbit coupling are our DFT code's without it, plus the changes that VASP finds in r²SCAN, since our DFT code can't add it with our PAW files that hold 4f electrons in the core."], "values": {"sites": {"Sm": {"Vzz_1e21_V_per_m2": null}, "Sn": {"Vzz_1e21_V_per_m2": 7.92, "asymmetry": 0.0}, "O1": {"Vzz_1e21_V_per_m2": 0.0}, "O2": {"Vzz_1e21_V_per_m2": -5.42, "asymmetry": 0.54, "Vzz_axis": "along ⟨110⟩", "isotope": "17O", "quadrupole_coupling_size_MHz": 3.35, "highest_NQR_line_MHz": 0.957}}}, "structure": {"origin_choice": 2, "cell": {"a": 10.526}, "sites": [["Sm", "16c", 0, 0, 0], ["Sn", "16d", 0.5, 0.5, 0.5], ["O", "8a", 0.125, 0.125, 0.125], ["O", "48f", 0.4154, 0.125, 0.125]], "relaxed_in": "r²SCAN", "starting_structure": "a calculated one from the Materials Project"}, "ground_state": {"method": "r²SCAN", "program": "our DFT code", "energy_above_hull_meV_per_atom": 0, "magnetic_order_without_4f_moments": "none"}, "notes_on_the_results": {"notes": ["In 10²¹ V/m², Vzz comes out as −19.0 (asymmetry 0.00) at Sm. That isn't given as a value, since the 4f electrons are frozen as a round shell, which leaves out their own gradient.", "By Löwdin's projections, O2's p orbital along the axis of Vzz holds 1.79 electrons, and the two across it 1.65 each on average. These counts move charge from anions to cations, so they compare only between sites with like neighbours, and to about 0.03 electron. In our tests an imbalance of under 0.2 electron followed the gradient poorly."]}, "run_times": {"this_property": ["Our DFT code, r²SCAN single point with electric field gradients (22 atoms, 5×5×5 k-mesh): 10 s on 4 vCPUs (AMD EPYC).", "Our DFT code, r²SCAN single point (22 atoms, 5×5×5 k-mesh): 16 s on 4 vCPUs (AMD EPYC).", "Together these used 1.7 vCPU-minutes."]}}